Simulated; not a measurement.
{"formula": "Pr3Ga3Ge2O10S3", "space_group": "P-62c", "property": "relaxed structure and ground state", "method": {"name": "r²SCAN", "program": "our DFT code", "in_general": "The crystal is relaxed with density functional theory in our DFT code, a plane-wave PAW code, using r²SCAN, a meta-GGA functional, with spin. DFT starts from a learned potential's guess (PET-MAD or PET-OMat) where that lies near the starting structure, and from the starting structure too where the guess goes far. A few collinear magnetic orders are tried wherever a moment survives, and the relaxation keeps the starting symmetry unless such an order lowers it. All this is at 0 K, for perfectly ordered crystals, without zero-point energy, spin–orbit coupling, a Hubbard U or long-range dispersion forces.", "caveats": ["Holding 4f in the core leaves false steps in formation energy. Beyond La's own error against measurement, our sesquioxides in plain r²SCAN are bound too weakly by 0.4 eV for each Pr, 0.25 for Nd and 0.1 for Sm, and too strongly by up to 0.1 for Tb to Er and 0.2 for Tm.", "The steps are smaller in alloys. The energy above competing phases mostly cancels these steps. A frozen 4f shell overstates the lanthanides' contraction. In our r²SCAN tests against measured cells, insulators' volumes were typically 2% too large with Pr or Nd and 1 to 2% too small with Dy to Tm, against 0.5% too large with Y, La or Lu.", "Pr's filled 4f level can really lie above the anions' bands, and narrow the gap greatly. Pr₂O₃'s measured optical gap is 3.9 eV (quoted by Boust et al., arXiv:2110.00400), while in our test HSE06 gave 5.3 with that shell frozen.", "The starting structure is from Yan et al., Dalton Transactions, 2025, doi:10.1039/d5dt01100k, with one misprinted coordinate corrected.", "Our PAW files hold the 4f electrons of Pr in the core, as those of a trivalent ion, so its 4f moments and levels are left out unless a method treats that shell by name."]}, "notes": ["Pr is calculated as trivalent, with its 4f electrons held in the core, so their moment and levels are left out. Its PAW file is pslibrary's, regenerated by Quantum ESPRESSO 7.5's atomic code with an added f projector that was set by agreement with VASP."], "values": {"volume_Å3_per_atom": 15.6, "density_g_per_cm3": 5.24, "formation_energy_eV_per_atom": -2.345, "band_gap_eV": 3.73, "magnetic_order_without_4f_moments": "none"}, "structure": {"cell": {"a": 10.102, "c": 7.416}, "sites": [["Pr", "6h", 0.0299, 0.3851, 0.25], ["Ga", "6g", 0.8103, 0, 0], ["Ge", "4f", "1/3", "2/3", 0.008], ["O", "2c", "1/3", "2/3", 0.25], ["O", "6g", 0.177, 0, 0], ["O", "12i", 0.1599, 0.5043, 0.536], ["S", "6h", 0.0183, 0.6925, 0.25]], "relaxed_in": "r²SCAN", "starting_structure": "a measured one, from a paper's table", "before_relaxation": {"space_group": "P-62c", "cell": {"a": 10.092, "c": 7.425}, "sites": [["Pr", "6h", 0.0239, 0.3814, 0.25], ["Ga", "6g", 0.8094, 0, 0], ["Ge", "4f", "1/3", "2/3", 0.0114], ["O", "2c", "1/3", "2/3", 0.25], ["O", "6g", 0.1764, 0, 0], ["O", "12i", 0.16, 0.5033, 0.5342], ["S", "6h", 0.0163, 0.6903, 0.25]]}}, "notes_on_the_results": {"notes": ["Relaxed Pr₃Ga₃Ge₂O₁₀S₃: space group P-62c, 42 atoms in the primitive cell, 15.60 Å³ per atom, 5.24 g/cm³", "Neighbours: Pr has 7 O at 2.36 to 2.96 Å and 2 S at 3.15 and 3.17 Å [1 more S at 3.86 Å]. Ga has 2 O at 1.86 Å (113° apart) and 2 S at 2.26 Å [GaO₂S₂ tetrahedron, angles 105 to 113°]. Ge has 4 O (3 at 1.73 and 1 at 1.79 Å) [GeO₄, with angles of 101 and 117°]. O1 has 2 Ge at 1.79 Å (180° apart) and 3 Pr at 2.96 Å. O2 has 2 Ga at 1.86 Å (127° apart) and 2 Pr at 2.70 Å. O3 has 1 Ge at 1.73 Å and 2 Pr at 2.36 and 2.47 Å. S has 2 Ga at 2.26 Å (110° apart) and 2 Pr at 3.15 and 3.17 Å. The shortest Ga–Ga distance is 3.32 Å, Pr–Ge 3.46 Å, Ge–Ge 3.59 Å, Pr–Ga 3.62 Å and Pr–Pr 3.74 Å.", "Formation energy: −2.345 eV per atom, from double hcp Pr (space group P6_3/mmc), α-Ga (space group Cmce), Ge (space group Fd-3m), O₂ molecules and orthorhombic S₈ (space group Fddd).", "Holding 4f in the core leaves false steps in formation energy. Beyond La's own error against measurement, our sesquioxides in plain r²SCAN are bound too weakly by 0.4 eV for each Pr, 0.25 for Nd and 0.1 for Sm, and too strongly by up to 0.1 for Tb to Er and 0.2 for Tm. Gd's and Lu's, with 4f in the valence, are 0.15 and 0.2 too weak on that scale. The steps are smaller in alloys. The energy above competing phases mostly cancels these steps. A frozen 4f shell overstates the lanthanides' contraction. In our r²SCAN tests against measured cells, insulators' volumes were typically 2% too large with Pr or Nd and 1 to 2% too small with Dy to Tm, against 0.5% too large with Y, La or Lu. Pr's filled 4f level can really lie above the anions' bands, and narrow the gap greatly. Pr₂O₃'s measured optical gap is 3.9 eV (quoted by Boust et al., arXiv:2110.00400), while in our test HSE06 gave 5.3 with that shell frozen.", "Magnetism: no moments survive from a start with parallel spins. Pr's 4f moment is left out, since its 4f electrons are held in the core.", "Band gap (r²SCAN): 3.73 eV. Whether it is direct is left open, since the calculated cell is nearly 2 copies of a smaller one, whose bands it folds together."]}, "run_times": {"this_calculation": ["The learned potential PET-OMat, first guess at the structure, which DFT may not use (42 atoms): 14 s on 4 vCPUs (AMD EPYC).", "Our DFT code, r²SCAN single point, 2 runs (42 atoms): 20 s (80 k-points) and 28 s (3×3×3 k-mesh, spin-polarised) on 16 vCPUs (Intel Xeon).", "Our DFT code, r²SCAN relaxation (42 atoms, 3×3×3 k-mesh, 6 steps): 22 s on 16 vCPUs (AMD EPYC).", "Our DFT code, r²SCAN single point with band energies, 2 runs (42 atoms, 3×3×3 k-mesh): 17 s (bands at 12 k-points) and 26 s (bands at 24 k-points) on 16 vCPUs (AMD EPYC).", "Together these used 31 vCPU-minutes."]}}